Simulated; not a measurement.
{"title": "H* + H* → H₂(g), at two bonded surface atoms (Al–H and As–H) on AlAs(110)", "sort": "recombinative desorption", "process": "epitaxy on AlAs from the vapour, or its doping, pretreatment or contamination", "equation": "H* + H* → H₂(g)", "surface": "AlAs(110): unreconstructed, and the face of cleavage rather than the usual one of growth. It is clean but for the reacting site. The site is two bonded surface atoms (Al and As), which each bear H. In the equation, * marks a group on the surface.", "series": [{"series": "recombinative desorption, as the crystal changes (reaction: H* + H* → H₂(g); face: (110); cover of the other sites: none; site: two bonded surface atoms)", "what_changes": "the crystal", "here": "AlAs, at two bonded surface atoms (Al–H and As–H)"}, {"series": "recombinative desorption, as the reaction changes (crystal: AlAs; face: (110); cover of the other sites: none; site: two bonded surface atoms)", "what_changes": "the reaction", "here": "H* + H* → H₂(g), at two bonded surface atoms (Al–H and As–H)"}, {"series": "recombinative desorption, as the site changes (reaction: H* + H* → H₂(g); crystal: AlAs; face: (110); cover of the other sites: none)", "what_changes": "the site", "here": "at two bonded surface atoms (Al–H and As–H)"}], "method": {"slab": "The slab has 5 atomic layers, and was built at the bulk's r²SCAN+rVV10 lattice constants. Its lowest layer is held, as is the underside's ending of H. The top's reconstruction and cover were chosen, and weren't tested against others. For this record DFT relaxed all but the 24 held atoms of the slab's 74 (Al₃₀As₃₀H₁₄), in a periodic cell of 12.02 by 11.33 Å at 90° (1.36 nm²) that is 22.5 Å high. Any DFT that went into making the slab beforehand, as for its lattice constants, was done in our DFT code, another plane-wave PAW code.", "dft": "Plane-wave PAW DFT in VASP 6.6.1, with a cutoff of 500 eV, a 2×2 mesh of k-points shifted from Γ by 0.5 and 0.5 of a step, Gaussian smearing of 0.02 eV and a dipole correction. Each gas is one molecule in a box, at the same cutoff. The PAW datasets are VASP's Al, As_d and H_GW, whose projectors are applied in real space on slabs. Structures were converged on r²SCAN+rVV10's own forces, to 0.03 eV/Å unless a doubt says otherwise, by our optimiser, in which a learned potential only chooses the next point. Each energy is then a single point from a fresh start, with its total moment held at a whole number. Where a closed shell on a slab had orbitals that polarise easily, or a narrow gap, a start with opposed moments was tried too, and a triplet if that won, if the gap was narrow or, in r²SCAN+rVV10, if one atom had filled and empty levels close together. A molecule with a small gap was tried at other total moments. Other methods began from r²SCAN+rVV10's moments, and on a slab kept an open shell's total. The lowest state is given, and that search can miss a lower one. The values in HSE06-D3(BJ), rev-vdW-DF2 and RPBE are such single points on r²SCAN+rVV10's structures, and not those methods' own minima or saddles. RPBE has no dispersion term, so can put a state that dispersion binds, as it does a large adsorbed molecule, far too high. Short launches in RPBE start each run, seed its spins, and print the charges of r²SCAN+rVV10's orbitals, which they then hold still. Their energies and forces, of which VASP can warn, aren't used.", "search": "Paths were searched with the potential PET-MAD (PET-MAD-S 1.6, learned from r²SCAN without spin), with D3(BJ) added. From 1 choice of reacting atoms it relaxed 95 poses with the bonds half made, tried to climb from 1 of them to saddles, and drove the bonds from 10 other starts, and found 11 paths, repeats included. One of the lowest paths was then tried in DFT. Each saddle has a negative curvature in DFT, and was followed down on both sides. A lower path, or another reaction altogether, may exist.", "zero_point_terms": "They are harmonic, from the vibrations of 8 atoms at and around the reacting bonds, with all the others held. Each is for r²SCAN+rVV10's own states, and needn't suit a method whose value is between others. DFT's are from central differences of 0.03 Å, which soften the turning of an X–H, so that a free H₂'s or HF's reads up to about 200i cm⁻¹. "}, "known_errors": ["This sort of step missed our check against measurements. Against 6 measured barriers to the desorption of H₂ from Si, Ge and diamond, and of HCl and HBr from Ge, with zero-point terms added and the lowest of our mechanisms for each, r²SCAN+rVV10 was off by 0.33 eV on average (15% of their mean size), and too high in 4. On the same structures the error was 0.34 eV (15%) in HSE06-D3(BJ), 0.43 eV (19%) in rev-vdW-DF2, 0.49 eV (21%) in RPBE. Of 8 differences over 0.3 eV between those cases, r²SCAN+rVV10 had the right sign in 8, and was off by 0.63 eV (39%) on average. Most of the references rest on desorption peaks with an assumed prefactor, and are uncertain by about 15%. The largest misses, on diamond, are each for one mechanism. These checks, and any counts of repeated searches, are from calculations in our DFT code, another code. On our DFT code's structures for 81 cases, VASP's barriers and energies differed from that code's by a mean 0.016 eV in r²SCAN+rVV10 (1.4% of their mean size), by 0.009 eV or less in HSE06-D3(BJ) and RPBE (under 1%), and by 0.031 eV in rev-vdW-DF2 (3%). In the 38 quickest of 64 cases that were repeated whole, r²SCAN+rVV10's values differed by a median 0.013 eV (1%). But three of those searches ended with another path or site, and had values up to fourfold, or 1.5 eV, apart.", "In 94 random steps of this kind, a second search with two to four times the tries found a path more than 0.1 eV lower, or one with no barrier, in 6, where barriers averaged 1.0 eV. Six slower ones hadn't ended, and neither search can find a mechanism that wasn't among its routes.", "In our DFT code, a finer k-mesh moved barriers and reaction energies by under 0.01 eV on average (under 1%), and by 0.17 eV at most.", "Energies are electronic ones, extrapolated to no smearing, with no zero-point, thermal or entropy terms and no spin–orbit coupling. They hold for this slab and coverage, and the slab's size wasn't varied for this case."], "doubts": ["Some of these results are doubtful; see the notes after them."], "reacting_bonds": {"site_and_mechanism": "the two groups join and leave", "bonds_to_form": ["H73–H74"], "bonds_to_break": ["Al8–H73", "As4–H74"]}, "outcome": "One saddle was found on the path.", "values": [{"quantity": "barrier", "definition": "The energy of the saddle less that of the surface before the step. The path itself starts 0.56 eV above the latter, and no barrier between those two was calculated.", "eV": {"r²SCAN+rVV10": 1.15, "HSE06-D3(BJ)": 1.24, "rev-vdW-DF2": 1.11, "RPBE": 1.09}, "agreement": "The slab's 3 methods with dispersion span 0.13 eV, or 11% of r²SCAN+rVV10's value.", "zero_point_term_to_add_eV": {"r²SCAN+rVV10": -0.07}}, {"quantity": "reverse barrier", "definition": "The energy of the saddle less that of the path's end.", "eV": {"r²SCAN+rVV10": 1.03, "HSE06-D3(BJ)": 1.11, "rev-vdW-DF2": 1.05, "RPBE": 1.08}, "agreement": "The slab's 3 methods with dispersion span 0.08 eV, or 8% of r²SCAN+rVV10's value.", "zero_point_term_to_add_eV": {"r²SCAN+rVV10": -0.01}}, {"quantity": "reaction energy", "definition": "The energy of the products apart less that of the surface before the step. It's negative where the step releases energy. The surface after is the lowest of 2 relaxed forms.", "eV": {"r²SCAN+rVV10": 0.23, "HSE06-D3(BJ)": 0.29, "rev-vdW-DF2": 0.14, "RPBE": -0.05}, "agreement": "The slab's 3 methods with dispersion agree on the sign, and span 0.15 eV, or 65% of r²SCAN+rVV10's value. RPBE, without dispersion, has the opposite sign to r²SCAN+rVV10.", "zero_point_term_to_add_eV": {"r²SCAN+rVV10": -0.11}}, {"quantity": "reaction energy before anything leaves", "definition": "The energy of the path's end less that of the surface before the step.", "eV": {"r²SCAN+rVV10": 0.12, "HSE06-D3(BJ)": 0.14, "rev-vdW-DF2": 0.06, "RPBE": 0.01}, "agreement": "The slab's 3 methods with dispersion agree on the sign, and span 0.08 eV, or 67% of r²SCAN+rVV10's value.", "zero_point_term_to_add_eV": {"r²SCAN+rVV10": -0.06}}, {"quantity": "desorption energy of what leaves", "definition": "The energy of the products apart less that of the path's end. It includes the surface's relaxation afterwards, and no barrier to it was searched for.", "eV": {"r²SCAN+rVV10": 0.11, "HSE06-D3(BJ)": 0.15, "rev-vdW-DF2": 0.08, "RPBE": -0.06}, "agreement": "The slab's 3 methods with dispersion agree on the sign, and span 0.07 eV, or 64% of r²SCAN+rVV10's value. RPBE, without dispersion, has the opposite sign to r²SCAN+rVV10.", "zero_point_term_to_add_eV": {"r²SCAN+rVV10": -0.06}}], "rate_constants": {"about": "log₁₀ of rates in s⁻¹ over one saddle at one site, by harmonic transition-state theory. Each takes its method's energies, and r²SCAN+rVV10's quantum vibrations of the atoms that the zero-point terms cover, with those under 50 cm⁻¹ raised to that. The spread is that of the methods with dispersion. It isn't the whole error, since tunnelling, other paths, anharmonic motion and the other atoms' entropy are left out. None is given where a barrier is too low for the theory, or from a molecule that the method binds by under 3kT. They haven't been checked against measurements, and aren't rates of growth or etching.", "tables": [{"of": "From the surface before the step over the saddle.", "rates": [{"celsius": 400, "log10_per_second": {"r²SCAN+rVV10": 4.8, "HSE06-D3(BJ)": 4.1, "rev-vdW-DF2": 5.1, "RPBE": 5.3}, "spread_in_decades": 1.0}, {"celsius": 550, "log10_per_second": {"r²SCAN+rVV10": 6.3, "HSE06-D3(BJ)": 5.7, "rev-vdW-DF2": 6.6, "RPBE": 6.7}, "spread_in_decades": 0.9}, {"celsius": 700, "log10_per_second": {"r²SCAN+rVV10": 7.4, "HSE06-D3(BJ)": 6.9, "rev-vdW-DF2": 7.6, "RPBE": 7.7}, "spread_in_decades": 0.7}]}]}, "notes": ["HSE06-D3(BJ)'s exact exchange is on VASP's coarser grid (PRECFOCK = Fast). "], "states": {"about": "All of these are r²SCAN+rVV10's, unless a key names another method. An atom's number is its place in the cell, and a bonded neighbour is any atom within about 1.3 times the sum of the covalent radii, which at a saddle can be a mere contact. Energies count from the surface before the step, with any arriving gas far away. An imaginary wavenumber is from DFT's curvature along a direction that the optimiser's model gave, so its size is roughly a lower limit. Stiff vibrations are the harmonic ones above 1300 cm⁻¹, of the atoms around the reacting bonds alone. A slab's gap and edges are those of the whole thin slab at its k-points, surface states and underside included, so they aren't the material's own. Those points omit Γ, so they can overstate even the slab's gap, and serve only to compare states. Where a molecule has no bound empty level, its LUMO is a state of its box. The dipole is the whole cell's, and is positive where its positive end is on top. Bader's charges are from VASP's smooth valence density, in basins that critic2 found, and in tests lay up to 0.23 e from those of our DFT code (about 6% of Si's, and 10% of H's). ", "in_order": [{"state": "the surface before the step", "is": "a minimum", "energy_eV": 0.0, "lengths_Å": {"H73–H74": 3.88, "Al8–H73": 1.58, "As4–H74": 1.51}, "stiff_vibrations_per_cm": [1907, 2191], "bonded_neighbours_Å": {"As4": "H74 1.51, Al7 2.44, Al16 2.48, Al8 2.55", "Al8": "H73 1.58, As5 2.45, As20 2.47, As4 2.55", "H73": "Al8 1.58", "H74": "As4 1.51"}, "bader_charges_e": {"As4": -1.16, "Al8": 2.05, "H73": -0.7, "H74": -0.2}, "gap_eV": {"r²SCAN+rVV10": 1.92, "HSE06-D3(BJ)": 2.28}, "band_edges_from_the_vacuum_eV": {"r²SCAN+rVV10": {"highest_filled": -5.81, "lowest_empty": -3.89}, "HSE06-D3(BJ)": {"highest_filled": -6.0, "lowest_empty": -3.72}}, "dipole_e_Å": 0.04}, {"state": "the path's start", "is": "a minimum", "energy_eV": 0.56, "lengths_Å": {"H73–H74": 2.91, "Al8–H73": 1.58, "As4–H74": 1.57}, "other_bonds_since_the_reactants": "Al8–H74 formed"}, {"state": "the saddle", "is": "a saddle", "energy_eV": 1.15, "lengths_Å": {"H73–H74": 1.26, "Al8–H73": 1.65, "As4–H74": 1.74}, "angles_deg": {"Al8–H73–H74": 73, "As4–H74–H73": 165}, "imaginary_wavenumber_per_cm": 841, "stiff_vibrations_per_cm": [1360, 1700], "bonded_neighbours_Å": {"As4": "H74 1.74, Al7 2.42, Al16 2.47, Al8 2.77", "Al8": "H73 1.65, H74 1.77, As5 2.40, As20 2.41, As4 2.77", "H73": "Al8 1.65", "H74": "As4 1.74, Al8 1.77"}, "bader_charges_e": {"As4": -1.36, "Al8": 2.0, "H73": -0.52, "H74": -0.11}, "gap_eV": {"r²SCAN+rVV10": 1.94, "HSE06-D3(BJ)": 2.29}, "dipole_e_Å": 0.04}, {"state": "the path's end", "is": "a minimum", "energy_eV": 0.12, "lengths_Å": {"H73–H74": 0.75, "Al8–H73": 2.45, "As4–H74": 3.31}, "stiff_vibrations_per_cm": [4198], "bonded_neighbours_Å": {"As4": "Al7 2.41, Al8 2.42, Al16 2.46", "Al8": "As20 2.42, As5 2.42, As4 2.42", "H73": "H74 0.75", "H74": "H73 0.75"}, "bader_charges_e": {"As4": -1.84, "Al8": 1.92, "H73": 0.02, "H74": -0.04}, "gap_eV": {"r²SCAN+rVV10": 1.88, "HSE06-D3(BJ)": 2.23}, "dipole_e_Å": 0.14}, {"state": "the surface after the step", "is": "a minimum", "bonded_neighbours_Å": {"As4": "Al7 2.41, Al8 2.41, Al16 2.46", "Al8": "As5 2.41, As4 2.41, As20 2.41"}, "bader_charges_e": {"As4": -1.83, "Al8": 1.88}, "gap_eV": {"r²SCAN+rVV10": 1.85, "HSE06-D3(BJ)": 2.2}, "band_edges_from_the_vacuum_eV": {"r²SCAN+rVV10": {"highest_filled": -5.81, "lowest_empty": -3.96}, "HSE06-D3(BJ)": {"highest_filled": -6.0, "lowest_empty": -3.79}}, "dipole_e_Å": 0.07}, {"state": "the leaving gas", "is": "a molecule of H₂", "lengths_Å": {"H73–H74": 0.74}, "stiff_vibrations_per_cm": [4375], "bonded_neighbours_Å": {"H73": "H74 0.74", "H74": "H73 0.74"}, "bader_charges_e": {"H73": 0.03, "H74": -0.03}, "homo_lumo_gap_eV": {"r²SCAN+rVV10": 10.86, "HSE06-D3(BJ)": 11.46}}]}, "structures": {"about": "Positions in Å of the reacting groups and the atoms that hold them, with the vacuum along +z. The slab is periodic in its plane, so two bonded atoms may be printed a cell apart. The minima and saddles are r²SCAN+rVV10's.", "the path's start": "As4 1.97 4.11 15.37; As5 6.00 3.99 15.52; Al7 -0.15 5.19 14.83; Al8 4.27 5.69 15.35; Al16 1.98 2.73 13.29; As20 4.04 7.02 13.28; H73 3.91 6.52 16.64; H74 2.56 5.22 14.42", "the saddle": "As4 1.90 3.94 15.54; As5 6.01 3.95 15.52; Al7 -0.08 5.15 14.84; Al8 4.18 5.44 15.07; Al16 2.04 2.81 13.34; As20 3.99 7.01 13.24; H73 3.61 6.21 16.42; H74 2.74 5.36 16.09", "the path's end": "As4 2.00 4.01 15.50; As5 6.01 4.01 15.50; Al7 0.00 5.17 14.84; Al8 4.01 5.22 14.89; Al16 2.00 2.79 13.38; As20 4.01 7.02 13.28; H73 4.27 6.89 16.67; H74 3.71 6.46 16.92"}, "notes_on_the_results": {"doubts": ["The path's start lies 0.56 eV above the surface before the step. No path up to it was converged, so a higher saddle may lie there."]}, "run_times": ["relaxations with the learned potential PET-MAD and D3(BJ) (74 atoms): 32 s on 8 vCPUs (AMD EPYC).", "search for the step's paths with the learned potential PET-MAD and D3(BJ) (74 atoms): 852 s on 16 vCPUs (AMD EPYC).", "r²SCAN+rVV10 relaxation in VASP, with the learned potential PET-MAD choosing the steps, 3 runs (72 to 74 atoms): 498 to 697 s each on 32 vCPUs (AMD EPYC, Intel Xeon).", "r²SCAN+rVV10 single point in VASP, after a rough start in RPBE, 7 runs (72 to 74 atoms): 300 to 1,675 s each on 32 vCPUs (AMD EPYC, Intel Xeon).", "r²SCAN+rVV10 search for saddles and their ends in VASP, with the learned potential PET-MAD choosing the steps (74 atoms): 4,282 s on 32 vCPUs (AMD EPYC).", "r²SCAN+rVV10 relaxation of a molecule in VASP, with the learned potential PET-MAD choosing the steps (2 atoms): 66 s on 8 vCPUs (AMD EPYC).", "r²SCAN+rVV10 single point of a molecule in VASP, after a rough start in RPBE (2 atoms): 87 s on 8 vCPUs (AMD EPYC).", "rev-vdW-DF2 single point of a molecule in VASP, after a rough start in RPBE (2 atoms): 34 s on 8 vCPUs (Intel Xeon).", "RPBE single point of a molecule in VASP, after a rough start in RPBE (2 atoms): 18 s on 8 vCPUs (Intel Xeon).", "HSE06-D3(BJ) single point of a molecule in VASP, after a rough start in RPBE (2 atoms): 22 s on 8 vCPUs (Intel Xeon).", "rev-vdW-DF2 single point in VASP, after a rough start in RPBE, 4 runs (72 to 74 atoms): 464 to 674 s each on 32 vCPUs (AMD EPYC, Intel Xeon).", "RPBE single point in VASP, after a rough start in RPBE, 4 runs (72 to 74 atoms): 292 to 498 s each on 32 vCPUs (AMD EPYC, Intel Xeon).", "HSE06-D3(BJ) single point in VASP, after a rough start in RPBE, 4 runs (72 to 74 atoms): 1,560 to 3,721 s each on 32 vCPUs (AMD EPYC, Intel Xeon).", "r²SCAN+rVV10 force constants by finite differences in VASP, 4 runs (72 to 74 atoms): 3,167 to 4,854 s each on 32 vCPUs (AMD EPYC, Intel Xeon).", "r²SCAN+rVV10 force constants by finite differences in VASP (2 atoms): 308 s on 8 vCPUs (Intel Xeon)."]}